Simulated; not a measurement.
{"what": "The passage of one Re atom through monolayer 1T-PtSe₂ with two Se vacancies, one in each face and as close as they can be.", "series": ["Metals through monolayer 1T-PtSe₂ with two Se vacancies, one in each face and as close as they can be (the metal changes)", "Re through openings in monolayer 1T-PtSe₂ (the opening changes)", "Re through sheets with two chalcogen vacancies, one in each face and as close as they can be (the sheet changes)"], "method": "Plane-wave PAW DFT in our DFT code, with a smooth cutoff about 570 eV, Gaussian smearing of 0.01 eV, a dipole correction and a search for lower electronic states at each minimum and top. Structures, and every value that names no other method, are from r²SCAN+rVV10 on Γ alone, at its own lattice constant. The values of HSE06+rVV10, rev-vdW-DF2, RPBE are single points at those structures, and not their own minima or saddles. HSE06's rVV10 has our DFT code's own fitted damping. RPBE has no dispersion. Each value under energies includes the change that r²SCAN+rVV10 gave on a Γ-centred 3×3 k-mesh. The periodic cell is neutral, with one guest, and the sheet free-standing, with no substrate, metal film or field. Energies are static, with no zero-point or thermal terms, and with collinear spin and no spin–orbit coupling.", "search": "The learned potential PET-MAD-S 1.6 proposed the structures: it dropped the atom on up to ten spots of each face (or of one, where they're alike) and put it at 16 random places in the sheet, all within 3.4 Å of the defect's middle, and relaxed 14 ways through, of which 1 had its minima relaxed in DFT. The minima and tops given here were then relaxed in r²SCAN+rVV10, with every atom free and the cell fixed, the tops by a climbing elastic band. The atom was also dropped into the widest channel, and straight over the potential's best landing, in r²SCAN+rVV10 itself. The path is the lowest over all those hops, which may be joined through copies by symmetry. Hops that looked far lower than the highest weren't climbed. No path was tried on which the atom stays behind in place of one of the sheet's, so a lower route may exist.", "lab_check": "The barriers are unchecked, as we found no measured one for a metal's passage through a known opening. Against related measurements, mostly on supported sheets or bulk crystals, r²SCAN+rVV10 missed two of our marks. Taking a top under the free atom's energy plus 0.3 eV as passable, it gave 4 of 5 reported outcomes (3 of them inferred with DFT's help), but not the only one that was blocked, Au at bilayer silica. For K on graphene it gave a binding 46% (0.46 eV) stronger, and a height just over 7% lower, than those on graphite, against marks of 25% and 7%. It met our marks on 6 bond lengths in graphene's holes (1.2% off on average; 4 are EXAFS fits of N-doped carbon powders) and on adatoms' sites and magnetism (5 of 6 right, but not Co's site).", "known_errors": "The search can miss a lower path or minimum. A second one, with other random starts and twice the effort, moved 5 of 58 random cases' barriers by over 0.1 eV: one down by 0.4 eV (53%), and four up by 8 to 14%. Another learned potential led DFT to a barrier over 0.1 eV lower in 2 of 27 (by 4 to 5%), and to such a deeper minimum in 1 of 28 (by 7% of its binding). Cells about twice as large moved 10 barriers by 0.05 eV on average (1.5% of their mean, but 45% of the smallest), and their binding energies by up to 7%, though the cases that depend most on the k-mesh weren't among them. In 4 cases VASP, on the same structures, differed by up to 0.02 eV in the barrier (at most 8%) and up to 0.13 eV in the binding energy (29% of that one).", "definitions": "A minimum counts if the guest has pulled none of the sheet's atoms from its place and lies within 4.2 Å of the defect's axis, or else only where no other was found. A landing is the lowest such one that an atom dropped from that side relaxed into, which can lie within the sheet, or at which the proposed paths stopped at over 1.8 Å from the middle on that side, if the way from there has the same top. A barrier is the path's top over that landing, so it leaves out the energy to get away again afterwards. The binding energy is the free atom's and the empty sheet's, less that of the deepest minimum that counts, which needn't lie on the path. A height is over the sheet's middle plane, as that lies about the atom. The solid metal is hcp Re.", "doubts": ["Some of these results are doubtful; see the notes after them."], "empty_sheet": {"cell": "Pt16Se30", "unstrained_lattice_constant_A": 3.684, "faces_are_alike": true, "widest_straight_channel_radius_to_the_nuclei_A": 2.01, "cell_moment_muB": {"r²SCAN+rVV10": 0.0, "HSE06+rVV10": 0.0, "rev-vdW-DF2": 0.0, "RPBE": 0.0}, "highest_filled_and_lowest_empty_level_from_the_upper_vacuum_eV": {"r²SCAN+rVV10": [-5.62, -4.86], "HSE06+rVV10": [-5.77, -4.76]}, "about": "This is the lowest form that was found from starts near the plain cut. One whose atoms have hopped to other sites could be lower.", "largest_move_as_the_opening_relaxed_A": 0.13}, "free_atom_moment_muB": {"r²SCAN+rVV10": 5.0, "HSE06+rVV10": 5.0, "rev-vdW-DF2": 5.0, "RPBE": 5.0}, "outcome": "A trap lies on the path, out of which the atom has to climb about 2.4 eV in r²SCAN+rVV10, more than the barrier from above.", "energies": {"barrier_from_above_eV": {"r²SCAN+rVV10": 0.94, "HSE06+rVV10": 0.98, "rev-vdW-DF2": 0.67, "RPBE": 0.59}, "binding_energy_eV": {"r²SCAN+rVV10": 5.62, "HSE06+rVV10": 5.38, "rev-vdW-DF2": 5.16, "RPBE": 4.15}, "top_over_the_free_atom_eV": {"r²SCAN+rVV10": -4.68, "HSE06+rVV10": -4.4, "rev-vdW-DF2": -4.49, "RPBE": -3.56}, "deepest_minimum_over_the_solid_metal_eV": {"r²SCAN+rVV10": 2.34}, "top_over_the_solid_metal_eV": {"r²SCAN+rVV10": 3.28}}, "agreement": {"barrier_from_above": "The 4 functionals span 0.39 eV (41% of r²SCAN+rVV10's value), and agree on the sign.", "binding_energy": "The 4 functionals span 1.47 eV (26% of r²SCAN+rVV10's value), and agree on the sign.", "top_over_the_free_atom": "The 4 functionals span 1.12 eV (24% of r²SCAN+rVV10's value), and agree on the sign."}, "landing_from_above": {"height_A": 1.25, "nearest_neighbours_A": {"Pt": [2.48, 2.48, 2.49]}, "guest_hirshfeld_moment_muB": 2.82, "guest_bader_charge_e": 0.68, "largest_move_of_a_sheet_atom_A": 0.18, "cell_moment_muB": {"r²SCAN+rVV10": 3.0, "HSE06+rVV10": 3.0, "rev-vdW-DF2": 3.0, "RPBE": 3.0}, "highest_filled_and_lowest_empty_level_from_the_upper_vacuum_eV": {"r²SCAN+rVV10": [-5.39, -4.65], "HSE06+rVV10": [-5.63, -4.49]}}, "top_of_the_path": {"height_A": 1.23, "nearest_neighbours_A": {"Pt": [2.45, 2.53, 2.73], "Se": [2.63, 2.89]}, "guest_hirshfeld_moment_muB": 2.62, "guest_bader_charge_e": 0.83, "sheet_bonds_opened": ["Pt–Se from 2.51 to 3.51 Å"], "largest_move_of_a_sheet_atom_A": 0.93, "cell_moment_muB": {"r²SCAN+rVV10": 3.0, "HSE06+rVV10": 3.0, "rev-vdW-DF2": 3.0, "RPBE": 3.0}, "highest_filled_and_lowest_empty_level_from_the_upper_vacuum_eV": {"r²SCAN+rVV10": [-5.34, -5.06], "HSE06+rVV10": [-5.58, -4.98]}, "energy_of_bending_the_sheet_alone_eV": 2.02}, "lower_minimum_with_an_atom_of_the_sheet_out_of_its_place": {"under_the_deepest_that_counts_eV": 1.21, "height_A": 0.06, "from_the_axis_A": 1.95, "nearest_neighbours_A": {"Se": [2.44, 2.5, 2.54, 2.56], "Pt": [2.45]}, "sheet_bonds_opened": ["Pt–Se from 2.51 to 5.00 Å", "Pt–Se from 2.51 to 3.67 Å", "Pt–Se from 2.47 to 3.60 Å", "Pt–Se from 2.47 to 3.44 Å"], "sheet_bonds_made": ["Pt–Pt from 3.42 to 2.56 Å", "Pt–Pt from 3.58 to 2.57 Å"]}, "path": {"about": "From above to below, in r²SCAN+rVV10, without the finer mesh. Energies count from the landing from above, and the images' include the smearing's entropy.", "steps": [{"minimum_eV": 0.0, "height_A": 1.25, "nearest_neighbours_A": {"Pt": [2.48, 2.48, 2.49]}}, {"hop": "climbed", "top_eV": 1.17, "images_height_A": [1.25, 1.23, 1.23, 0.81, 0.54], "images_eV": [0.0, 0.59, 1.17, 0.72, 0.58], "images_cell_moment_muB": [3.0, 3.0, 3.0, 3.0, 1.0]}, {"minimum_eV": 0.58, "height_A": 0.54, "nearest_neighbours_A": {"Se": [2.39, 2.46], "Pt": [2.41, 2.56, 2.79]}}, {"hop": "climbed", "top_eV": 0.73, "images_height_A": [0.54, 0.72, 0.64, 0.21, 0.03, -0.02, 0.06], "images_eV": [0.58, 0.73, 0.32, -1.09, -1.18, -0.94, -1.21], "images_cell_moment_muB": [1.0, 1.0, 3.0, 3.0, 3.0, 1.0, 3.0], "its_dips_relaxed": [{"minimum_eV": -1.21, "height_A": 0.06, "nearest_neighbours_A": {"Se": [2.44, 2.5, 2.54, 2.56], "Pt": [2.45]}}]}, {"minimum_eV": -1.21, "height_A": 0.06, "nearest_neighbours_A": {"Se": [2.44, 2.5, 2.54, 2.55], "Pt": [2.45]}}, {"hop": "not climbed, as it looked far lower than the highest"}, {"minimum_eV": -0.75, "height_A": 0.23, "nearest_neighbours_A": {"Pt": [2.32, 2.94], "Se": [2.34, 2.37, 2.4]}}, {"hop": "climbed", "top_eV": 0.8, "images_height_A": [0.23, 0.13, -0.27, -0.48, -0.54], "images_eV": [-0.75, -0.36, 0.66, 0.8, 0.58], "images_cell_moment_muB": [1.0, 1.0, 1.0, 1.0, 1.0]}, {"minimum_eV": 0.58, "height_A": -0.54, "nearest_neighbours_A": {"Se": [2.39, 2.46], "Pt": [2.41, 2.56, 2.79]}}, {"hop": "a copy of another by symmetry", "top_eV": 1.17, "images_height_A": [-0.54, -0.81, -1.23, -1.23, -1.25], "images_eV": [0.58, 0.72, 1.17, 0.59, 0.0], "images_cell_moment_muB": [1.0, 3.0, 3.0, 3.0, 3.0]}, {"minimum_eV": 0.0, "height_A": -1.25, "nearest_neighbours_A": {"Pt": [2.48, 2.48, 2.49]}}], "crosses_this_far_from_the_axis_A": 2.6}, "structures": {"about": "Cartesian positions in Å, from r²SCAN+rVV10, of the guest and of 24 of the sheet's atoms about its way.", "cell": [[14.737, 0.0, 0.0], [-7.368, 12.763, 0.0], [0.0, 0.0, 17.0]], "empty": ["Pt -0.85 1.48 0.00", "Pt -2.74 4.75 0.00", "Se -0.89 3.64 1.27", "Se -2.71 2.59 -1.27", "Pt 0.85 -1.48 0.00", "Se 2.71 -2.59 1.27", "Se 0.89 -3.64 -1.27", "Pt 2.72 1.57 -0.09", "Se 4.52 0.53 1.29", "Se 2.66 -0.51 -1.37", "Pt 0.90 4.73 -0.05", "Se 2.72 3.66 1.29", "Se 0.89 2.56 -1.37", "Se -0.93 5.83 -1.37", "Pt 4.55 -1.58 -0.05", "Se 4.64 2.68 -1.32", "Pt -4.55 1.58 0.05", "Se -2.66 0.51 1.37", "Se -4.52 -0.53 -1.29", "Se -4.58 3.72 1.37", "Pt -0.90 -4.73 0.05", "Pt -2.72 -1.57 0.09", "Se -0.89 -2.56 1.37", "Se -2.72 -3.66 -1.29"], "landing_from_above": ["Re 0.94 0.54 1.24", "Pt -0.95 1.59 0.02", "Pt -2.76 4.78 0.00", "Se -0.92 3.73 1.30", "Se -2.84 2.67 -1.36", "Pt 0.90 -1.62 0.02", "Se 2.77 -2.66 1.30", "Se 0.89 -3.80 -1.36", "Pt 2.78 1.60 -0.07", "Se 4.56 0.52 1.31", "Se 2.69 -0.54 -1.35", "Pt 0.91 4.76 -0.04", "Se 2.73 3.69 1.31", "Se 0.88 2.60 -1.35", "Se -0.93 5.84 -1.36", "Pt 4.58 -1.60 -0.03", "Se 4.72 2.72 -1.39", "Pt -4.59 1.59 0.04", "Se -2.72 0.53 1.37", "Se -4.53 -0.53 -1.29", "Se -4.60 3.73 1.35", "Pt -0.92 -4.77 0.04", "Pt -2.73 -1.57 0.09", "Se -0.90 -2.62 1.37", "Se -2.72 -3.66 -1.29"], "top_of_the_path": ["Re 0.56 1.32 1.08", "Pt -1.06 0.92 -0.71", "Pt -2.69 4.70 0.10", "Se -0.68 3.60 1.53", "Se -2.77 2.62 -1.39", "Pt 0.76 -1.24 0.14", "Se 2.66 -2.56 1.34", "Se 0.93 -3.72 -1.28", "Pt 2.78 1.67 -0.08", "Se 4.55 0.59 1.32", "Se 2.64 -0.48 -1.26", "Pt 0.92 4.73 -0.03", "Se 2.76 3.73 1.32", "Se 0.91 2.55 -1.51", "Se -0.94 5.79 -1.28", "Pt 4.53 -1.56 0.02", "Se 4.75 2.74 -1.38", "Pt -4.61 1.60 -0.02", "Se -2.63 0.56 1.13", "Se -4.61 -0.53 -1.36", "Se -4.58 3.68 1.37", "Pt -0.90 -4.70 0.09", "Pt -2.80 -1.59 0.04", "Se -0.95 -2.51 1.38", "Se -2.72 -3.68 -1.30"]}, "notes_on_the_results": {"doubts": ["The finer k-mesh moved r²SCAN+rVV10's barrier from 1.17 to 0.94 eV, so it probably depends on the cell's size too."]}, "run_times": ["relaxation with r²SCAN+rVV10 in our DFT code (3 atoms): 9 s on 8 vCPUs (AMD EPYC).", "starting structures, relaxed by the learned potential PET-MAD-S 1.6 (46 atoms): 24 s on 4 vCPUs (AMD EPYC).", "r²SCAN+rVV10 relaxations in our DFT code, with searches for lower electronic states, 27 runs (46 to 47 atoms): 107 to 999 s each on 16 vCPUs (AMD EPYC, Intel Xeon).", "a search for resting places and paths, by the learned potential PET-MAD-S 1.6 (47 atoms): 1,246 s on 8 vCPUs (AMD EPYC).", "r²SCAN+rVV10 climbing elastic band in our DFT code, with a search for lower electronic states at its top, 3 runs (47 atoms): 2,024 to 2,990 s each on 16 vCPUs (Intel Xeon).", "single points in our DFT code, with searches for lower electronic states, by r²SCAN+rVV10, rev-vdW-DF2, RPBE, 4 runs (1 to 47 atoms): 37 to 1,430 s each on 16 vCPUs (AMD EPYC, Intel Xeon).", "HSE06+rVV10 single point in our DFT code, started from r²SCAN+rVV10's, with searches for lower electronic states, 2 runs (47 atoms): 28 to 29 s each on one H100.", "single points in our DFT code, with searches for lower electronic states, by r²SCAN+rVV10 (46 atoms): 195 s on 16 vCPUs (AMD EPYC).", "HSE06+rVV10 single point in our DFT code, started from r²SCAN+rVV10's, with searches for lower electronic states, 2 runs (1 to 46 atoms): 14 to 36 s each on one H200.", "r²SCAN+rVV10 relaxation of the solid metal in our DFT code (2 atoms): 15 s on 8 vCPUs (AMD EPYC)."]}